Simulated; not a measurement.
{"property": "formation energy and charge levels of a defect in a 2D semiconductor or insulator", "host": "monolayer MoS₂ (2H) under 4% biaxial tension", "formula": "MoS2", "defect": "Ta on a site of Mo", "symbol": "Ta_Mo", "series": ["Atoms on a site of Mo, in monolayer MoS₂ under 4% biaxial tension, with what is put in changing", "Ta_Mo in monolayer MoS₂, with the biaxial strain changing"], "method": "Plane-wave PAW DFT in our DFT code, on a free-standing monolayer that repeats only in its plane, with no symmetry and no vibrations. r²SCAN+rVV10 made 54 rough relaxations in a cell of 48 sites at one k-point, from different sites, remade bonds, random moves and net spins, and from the lowest neutral shapes among 120 relaxations in the learned potential PET-MAD and in another. r²SCAN+rVV10 relaxed the lowest few at each charge in the main cell of 108 sites at Γ, and HSE06, which has no dispersion here, relaxed the lowest few of those, and each charge's shape at the next. r²SCAN+rVV10 also tried HSE06's lowest. rev-vdW-DF2 relaxed only r²SCAN+rVV10's lowest, or failing that HSE06's. Each of these three functionals has its own lattice, which is strained and held. Forces were brought under 0.025 eV/Å. The charges from −2 to +2 were tried. The screened hybrid is a single point on HSE06's structure. It is r²SCAN with a share of exact exchange that follows the sheet's calculated screening, from 5% at short range to 100% at long range. Spin–orbit coupling is only in the values that name it, which are single points with any moment along the normal. Each listed charge's lowest state in the main cell was tested by our DFT code's search for lower electronic states. A charged cell is corrected to a lone defect by our own form of the dielectric-slab correction (after Komsa and others, Phys. Rev. X 4, 031044), with r²SCAN+rVV10's static polarisabilities and the far atoms' potentials.", "lab_check_and_known_error": "This kind missed its lab check for levels, sites and ionisation energies, and passed it for the type of doping. The levels were measured by tunnelling in Mo and W dichalcogenides on substrates, while these sheets are free, and are themselves uncertain by 0.1 to 0.35 eV. With spin–orbit shifts added, HSE06's one-electron levels missed 21 measured depths by 0.30 eV on average (14% of the gap, against a mark of 10%), mostly by being shallower, and ordered 87% of clearly different pairs rightly. Its charge transition levels missed 12 by 0.29 eV (15%), the screened hybrid's by 0.27 (14%), and both ordered only 55% rightly. HSE06 had the measured type of doping in 24 of 26 cases, and the site, shape or spin in 10 of 14, some of them measured on thicker crystals, and two hosts' ionisation energies missed by 3% on average. Before doubtful measurements were set aside those were 25 of 29, 10 of 15 and, for three hosts, 6%. No formation energy was checked against a measurement. In r²SCAN+rVV10, and mostly in Mo and W dichalcogenides, a cell about twice as large moved formation energies and levels by 0.02 eV on average (under 1% of the mean energy or gap), though a shallow carrier's can move by 0.2. In that functional VASP repeated 49 formation energies to 0.02 eV on average (0.7% of their mean size), and 99 levels to under 0.01 eV (0.3% of the gap). In 59 cases from across this kind, a search with three times the starts found an HSE06 state that was over 0.1 eV lower (4% of a typical gap) at 10 of 195 charges, by up to 0.85 eV, though at none in a Mo or W dichalcogenide.", "definitions": "A defect counts as named while its guests stay near their sites and no other atom leaves its own by most of a bond. Other defects of the same atoms, such as swaps, weren't searched in full. Charge transition levels are thermodynamic, between the lowest shapes and spins found at each charge, and include the weakly screened energy of charging a sheet in vacuum. Of the band gaps, only the screened hybrid's and G₀W₀'s have that energy too, so a level just beyond another method's edge (a negative depth) can be inside a free sheet's gap. The screened hybrid's depths can be a few tenths of an eV too large, as its gap is mostly wider than G₀W₀'s and lacks spin–orbit coupling. A substrate or a dielectric would narrow the gap, and make donors and acceptors shallower. A carrier spreads over the cell if its mean weight on the outer half of the atoms is over 60% of that on all. A charge that is only such a carrier isn't counted, and a method that doesn't hold a charge has no value for its levels. A defect that is positive at mid-gap acts as a donor, and one that is negative as an acceptor, while a neutral one may still be a deep trap. There two charges are given where a level lies within 0.1 eV, and a neutral defect's spread carrier counts as given up. The screening length is 2π times the in-plane polarisability. One-electron levels are Kohn–Sham eigenvalues above that method's valence band, aligned by the far atoms with no charge correction. They're among the ten bands on either side of the last filled one, less those that spread over the cell. Without spin or spin–orbit coupling each holds two electrons. HSE06's solid reservoirs have r²SCAN+rVV10's cells, which are scaled to its own minimum unless they hold layers, chains or molecules. In a limit that is rich in one of the host's elements, the monolayer sets the other's, and no further compound is considered. A method in which the monolayer is unstable against its elements has no such limits. Heights count from the bent sheet, and nearest atoms are in Å from the defect's middle, with z along the normal. Moments are Hirshfeld's. A small v is a vacancy.", "notes": ["At the charge +2, r²SCAN+rVV10 didn't hold a further hole at the defect.", "At the charge -2, r²SCAN+rVV10 didn't hold a further electron at the defect.", "In the screened hybrid the charge +1 is stable over less than 0.15 eV, which is within the method's error."], "host_values": {"lattice_constants_Å": {"HSE06": [3.276], "r²SCAN+rVV10": [3.299], "rev-vdW-DF2": [3.297]}, "bonds_in_HSE06_Å": {"Mo–S": [2.42]}, "band_gap_eV": {"HSE06": 1.29, "screened hybrid": 1.76, "r²SCAN+rVV10": 0.88, "rev-vdW-DF2": 0.9, "r²SCAN+rVV10 with spin–orbit coupling": 0.88}, "valence_band_from_the_vacuum_eV": {"HSE06": -6.16, "screened hybrid": -6.36, "r²SCAN+rVV10": -5.9, "rev-vdW-DF2": -5.94, "r²SCAN+rVV10 with spin–orbit coupling": -5.9}, "static_screening_length_in_r²SCAN+rVV10_Å": 46.4, "formation_energy_eV_per_formula_unit": {"HSE06": -2.77, "r²SCAN+rVV10": -2.63, "rev-vdW-DF2": -2.54}}, "formation_energy_when_neutral_eV": {"from bcc Ta and bcc Mo": {"HSE06": -0.96, "r²SCAN+rVV10": -1.0, "rev-vdW-DF2": -0.81}, "on the two limits": "They are lower bounds, since a guest's own compounds with the host's elements may form first, which can raise them by several eV.", "Mo-rich, with Ta from bcc Ta": {"HSE06": -0.96, "r²SCAN+rVV10": -1.0, "rev-vdW-DF2": -0.81}, "S-rich, with Ta from bcc Ta": {"HSE06": -3.73, "r²SCAN+rVV10": -3.63, "rev-vdW-DF2": -3.35}}, "charge_with_the_Fermi_level_at_mid_gap": {"HSE06": "-1", "screened hybrid": "0 or -1", "r²SCAN+rVV10": "0 or -1", "rev-vdW-DF2": "0 or -1"}, "charges_stable_within_the_gap": {"HSE06": [0, -1], "screened hybrid": [1, 0, -1]}, "charge_transition_levels": [{"transition": "(+1/0)", "caution": "Some of these results are doubtful; see the notes after them.", "from_the_vacuum_eV": {"HSE06": -6.38, "screened hybrid": -6.32}, "above_the_valence_band_eV": {"HSE06": -0.23, "screened hybrid": 0.04}, "below_the_conduction_band_eV": {"HSE06": 1.52, "screened hybrid": 1.72}, "notes_on_the_results": {"caution": ["The defect overlaps its images, so this value depends on the cell's size."]}}, {"transition": "(0/-1)", "from_the_vacuum_eV": {"HSE06": -5.62, "screened hybrid": -5.57, "r²SCAN+rVV10": -5.46, "rev-vdW-DF2": -5.5, "r²SCAN+rVV10 with spin–orbit coupling": -5.46}, "above_the_valence_band_eV": {"HSE06": 0.53, "screened hybrid": 0.79, "r²SCAN+rVV10": 0.44, "rev-vdW-DF2": 0.44, "r²SCAN+rVV10 with spin–orbit coupling": 0.44}, "below_the_conduction_band_eV": {"HSE06": 0.75, "screened hybrid": 0.97, "r²SCAN+rVV10": 0.44, "rev-vdW-DF2": 0.47, "r²SCAN+rVV10 with spin–orbit coupling": 0.43}}], "agreement_of_the_methods": "HSE06, r²SCAN+rVV10 and rev-vdW-DF2 agree on the sign of the formation energy from the elements, and span 0.19 eV, or 19% of the largest. HSE06, screened hybrid, r²SCAN+rVV10 and rev-vdW-DF2 agree on its charge at mid-gap, though a level lies close to there. From the vacuum, the 2 functionals' (+1/0) levels span 0.06 eV, or 5% of HSE06's gap. From the vacuum, the 4 functionals' (0/-1) levels span 0.16 eV, or 12% of HSE06's gap.", "states": [{"charge": 1, "method": "HSE06", "net_spin_μB": 0, "structure": "One Ta lies on a site of Mo, with 6 S at 2.46 Å and 6 Mo at 3.31 Å.", "Bader_charges_e": ["Ta +1.95"], "one_electron_levels_in_the_gap_eV": {"HSE06": ["0.20: empty, 58% on Mo, 37% on S"]}, "charge_correction_eV": 0.67, "nearest_atoms": ["Ta 0.00 0.00 0.00", "S 0.00 1.95 -1.50", "S 1.69 -0.97 -1.51", "S -1.68 -0.97 -1.51", "S -1.69 -0.97 1.51", "S 0.00 1.94 1.52", "S 1.68 -0.97 1.52", "Mo 1.65 2.87 0.01", "Mo -1.66 -2.87 0.00", "Mo -1.65 2.87 0.00", "Mo 1.66 -2.87 0.00", "Mo 3.31 -0.01 0.01", "Mo -3.32 -0.01 0.00"]}, {"charge": 0, "method": "HSE06", "net_spin_μB": 1, "structure": "One Ta lies on a site of Mo, with 6 S at 2.47 Å and 6 Mo at 3.31 Å.", "largest_moments_μB": ["Mo 0.11", "Mo 0.11", "Mo 0.11", "Mo 0.11", "Mo 0.11", "Mo 0.11", "Ta 0.06"], "Bader_charges_e": ["Ta +1.95"], "one_electron_levels_in_the_gap_eV": {"HSE06": ["0.32: down, empty, 56% on Mo, 37% on S, 7% on Ta"], "r²SCAN+rVV10 with spin–orbit coupling": ["0.13: empty"]}, "nearest_atoms": ["Ta 0.00 0.00 0.00", "S 0.00 1.95 -1.51", "S 1.69 -0.97 -1.51", "S 0.00 1.95 1.52", "S 1.68 -0.97 1.52", "S -1.69 -0.97 1.51", "S -1.68 -0.97 -1.51", "Mo 1.65 2.87 0.00", "Mo -1.66 -2.87 0.00", "Mo -1.65 2.87 0.00", "Mo 1.66 -2.87 0.00", "Mo 3.31 0.00 0.00", "Mo -3.32 0.00 0.00"]}, {"charge": -1, "method": "HSE06", "net_spin_μB": 0, "structure": "One Ta lies on a site of Mo, with 6 S at 2.46 Å and 6 Mo at 3.31 Å.", "Bader_charges_e": ["Ta +1.94"], "one_electron_levels_in_the_gap_eV": {"HSE06": ["0.10: filled, 58% on Mo, 38% on S, 5% on Ta"], "r²SCAN+rVV10 with spin–orbit coupling": ["0.10 (×2): filled"]}, "charge_correction_eV": 0.7, "nearest_atoms": ["Ta 0.00 0.00 0.00", "S 0.00 1.93 1.53", "S 0.00 1.93 -1.52", "S 1.68 -0.97 1.53", "S 1.68 -0.97 -1.52", "S -1.68 -0.97 1.52", "S -1.68 -0.97 -1.52", "Mo -1.66 2.86 0.00", "Mo 1.65 -2.87 0.00", "Mo 3.31 0.00 0.00", "Mo 1.66 2.86 0.00", "Mo -3.31 0.00 0.00", "Mo -1.65 -2.87 0.00"]}], "run_times": ["r²SCAN+rVV10 single point in our DFT code (48 atoms): 20 s on 4 vCPUs (AMD EPYC).", "r²SCAN+rVV10 rough relaxations of the search, up to eight in turn, in our DFT code, 14 runs (48 atoms): 65 to 1,740 s each on 4 vCPUs (AMD EPYC, Intel Xeon).", "relaxations with a learned potential, and not DFT (48 atoms): 8 s on one shared H100.", "relaxations with the learned potential PET-MAD, and not DFT (48 atoms): 115 s on 16 vCPUs (AMD EPYC).", "r²SCAN+rVV10 single point in our DFT code, 4 runs (108 atoms): 23 to 291 s each on 16 vCPUs (AMD EPYC, Intel Xeon).", "r²SCAN+rVV10 relaxation in our DFT code, 6 runs (108 atoms): 92 to 337 s each on 16 vCPUs (AMD EPYC, Intel Xeon).", "HSE06 single point in our DFT code (108 atoms): 11 s on one H200.", "HSE06 relaxation in our DFT code, 3 runs (108 atoms): 12 to 19 s each on one H100.", "HSE06 search for a lower electronic state in our DFT code, 3 runs (108 atoms): 35 to 74 s each on one H100.", "screened hybrid single point in our DFT code (108 atoms): 22 s on one H200.", "screened hybrid single point with a search for a lower electronic state in our DFT code, 3 runs (108 atoms): 37 to 76 s each on one H100.", "rev-vdW-DF2 single point in our DFT code (108 atoms): 31 s on 16 vCPUs (AMD EPYC).", "rev-vdW-DF2 relaxation with a search for a lower electronic state in our DFT code, 3 runs (108 atoms): 43 to 172 s each on 16 vCPUs (AMD EPYC, Intel Xeon).", "r²SCAN+rVV10 search for a lower electronic state in our DFT code, 2 runs (108 atoms): 311 to 806 s each on 16 vCPUs (Intel Xeon).", "r²SCAN+rVV10 spin–orbit single point in our DFT code (108 atoms): 16 s on one H200.", "r²SCAN+rVV10 spin–orbit single point with a search for a lower electronic state in our DFT code, 2 runs (108 atoms): 16 to 32 s each on one H100."]}